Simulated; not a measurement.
{"step": "SiCl2CH2CHCH2* → CH2CHCH2* + SiCl2*", "face": "NiSi₂(111)", "about": "Part of a network of reactions for the thermal atomic layer deposition of NiSi2 on itself. The slab was cut from the crystal at rev-vdW-DF2's lattice (a = 5.437 Å), and is 10.9 Å thick, with its lowest 50% of atoms held and Si outermost. In rev-vdW-DF2 it had the lowest surface energy of 18 endings of 9 low-index faces that aren't polar, each in its smallest cell, at chemical potentials midway between those of the film's equilibria with its two neighbouring solids. In rev-vdW-DF2's tests of this slab with Cl, CO and an adatom, a finer k-mesh than the energies' moved an energy of adsorption by up to 0.02 eV (2.5%), a wider cell (where the site was the same) by 0.009 eV (1.1%), and more held layers by 0.01 eV (1.2%), where the percentages are of those energies' mean size.", "method": "Plane-wave PAW DFT in our DFT code. rev-vdW-DF2 made the structures and vibrations, from starts that learned potentials proposed, and r²SCAN+rVV10, optB88-vdW and RPBE are single points on those structures. optB88-vdW is close kin to rev-vdW-DF2, so their agreement shows little, and RPBE has no dispersion, so it binds large fragments too weakly. A star marks what is adsorbed. Each fragment is alone in its cell on a clean face, where a film that grows is crowded and rough. Energies are electronic, with no zero-point energy unless they say so. The slab is Ni36Si72, with its lowest 54 atoms held, in a cell of 1.15 nm² by 27.5 Å, with a dipole correction. Its k-mesh is 2×2 shifted for structures and 3×3 shifted for energies, which are extrapolated from a Gaussian smearing of 0.2 eV. Each energy had a search for lower electronic states. rev-vdW-DF2's also tested for a magnet, and the other methods have spin only where it found one. Wavenumbers are with the slab held still, so by the reduced mass the stretch of a bond to one of its atoms is too low, by up to about half where that atom is much the lighter. Reactants and products are each at their lowest found, and apart, from runs that aren't among those timed here. Atoms count as bonded within 1.22 times the sum of their covalent radii plus 0.1 Å, and hollows of different stacking aren't told apart.", "search": "The learned potential PET-MAD began 18 scans and 40 guesses with the bonds half made, and refined the lowest, which it also tried at 24 other places. Another learned potential climbed from 32 copies of the lowest tops. DFT tried 4 of the lowest paths, and a lower one may exist. Moves between sites and conformers are taken to be faster than the step. One calculator jumped between all these structures, which is the likely cause of any warning on its trajectory's energy.", "known_errors": ["Against 15 barriers of small molecules on Ru, Rh, Ir and NiAl, derived from measurements (three are those of functionals that match molecular beams, one of them RPBE), the mean absolute error was 0.41 eV (46% of the mean size) in rev-vdW-DF2, 0.50 (55%) in r²SCAN+rVV10, 0.35 (39%) in optB88-vdW and 0.16 (18%) in RPBE. On average rev-vdW-DF2 put the 7 from the gas 0.56 eV (77%) too low, the 5 splittings on the surface 0.29 eV (31%) too low and the 3 recombinations 0.28 eV (22%) too high. In rev-vdW-DF2, 29 differences between them of over 0.2 eV (0.87 on average) were 58% off, and 86% had the right sign. So rev-vdW-DF2 missed our pass mark (0.2 eV and 25%, with differences under 50% off and 85% right in sign). RPBE met it. Trends between faces are barely tested. No measured case had a halogen, a precursor or a large ligand, or was on Mo or a silicide.", "A random 162 steps were searched again on PET-MAD alone, about three times as hard and from another seed. In rev-vdW-DF2 its top was over 0.1 eV lower (about 14% of a typical barrier) in 24, and that much higher in 11. Only 10 of the lower ones were converged saddles that lead to the products, and those were at most 0.5 eV lower.", "As a test of the program alone, VASP made r²SCAN+rVV10 single points on the same structures for 1099 steps of smaller fragments without spin. Its barriers differed from our DFT code's by a mean 0.004 eV (0.6% of their mean size), and by at most 0.03."], "outcome": "The top is a saddle that was converged on DFT's forces, with a negative curvature along its mode. DFT relaxations from its two sides gave the structures before and after it. Those could stop at 0.05 eV/Å, so either may be a shelf and no true minimum.", "top_above_the_reactants_eV": {"rev-vdW-DF2": 1.18, "r²SCAN+rVV10": 1.33, "optB88-vdW": 1.25, "RPBE": 1.24, "range": "0.15 eV, 12% of their mean size (0.15 eV without RPBE)"}, "reaction_energy_eV": {"rev-vdW-DF2": 0.53, "r²SCAN+rVV10": 0.67, "optB88-vdW": 0.55, "RPBE": 0.42, "range": "0.25 eV, 46% of their mean size (0.14 eV without RPBE)", "signs": "agree"}, "rates": {"about": "By transition-state theory, at kT/h over the highest in free energy of the top and the two sides, with no tunnelling, diffusion or count of equivalent paths. Where two fragments meet, a constant is per site, and is to be multiplied by both coverages. The adsorbate's atoms vibrate harmonically on a rigid slab, with imaginary modes and those under 50 cm⁻¹ raised to that, which understates the entropy of what is loosely bound.", "°C": [200, 300, 400], "forward": {"rev-vdW-DF2_zero_point_change_to_the_top_eV": -0.04, "rev-vdW-DF2_prefactor_over_the_top_at_300_°C_per_s": "4.9e+13", "log10_rate_constant_per_s": {"rev-vdW-DF2": [1.4, 3.6, 5.2], "r²SCAN+rVV10": [-0.1, 2.4, 4.1], "optB88-vdW": [0.7, 3.1, 4.7], "RPBE": [0.9, 3.2, 4.8], "range": [1.5, 1.2, 1.1], "range_without_RPBE": [1.5, 1.2, 1.1]}}, "backward": {"rev-vdW-DF2_zero_point_change_to_the_top_eV": -0.01, "rev-vdW-DF2_prefactor_over_the_top_at_300_°C_per_s": "2.5e+13", "log10_rate_constant_per_s": {"rev-vdW-DF2": [6.5, 7.7, 8.6], "r²SCAN+rVV10": [6.4, 7.7, 8.6], "optB88-vdW": [6.0, 7.3, 8.3], "RPBE": [4.7, 6.3, 7.4], "range": [1.8, 1.4, 1.2], "range_without_RPBE": [0.5, 0.4, 0.3]}}}, "in_rev-vdW-DF2": {"apart": {"SiCl2CH2CHCH2*": "C to 1 Si (×2); Si to 1 Si", "CH2CHCH2*": "C to 1 Si (×3)", "SiCl2*": "Si to 2 Si"}, "along_the_path": {"before": {"eV_against_the_top_on_the_structures_mesh": -0.15, "parting_C6–Si9_Å": 1.98, "bonded": "C to 1 Si; Si to 1 Ni and 1 Si"}, "top": {"eV_against_the_top_on_the_structures_mesh": 0.0, "parting_C6–Si9_Å": 2.47, "bonded": "C to 1 Si; Si to 1 Ni and 1 Si"}, "after": {"eV_against_the_top_on_the_structures_mesh": -0.41, "parting_C6–Si9_Å": 3.76, "bonded": "C to 1 Si; Si to 1 Ni and 2 Si"}}, "at_the_top": {"bonds_to_the_slab_Å": {"C1–Si(s)": [1.95], "Si9–Ni(s)": [2.35], "Si9–Si(s)": [2.44]}, "own_bonds_Å": {"C1–C4": 1.47, "C4–C6": 1.37, "Si9–Cl10": 2.13, "Si9–Cl11": 2.11}, "bader_charge_e": -0.55, "bader_charges_e": {"C1": -0.57, "C4": -0.01, "C6": -0.17, "Si9": 1.43, "Cl10": -0.72, "Cl11": -0.73}, "work_function_eV": {"clean": 4.74, "with_it": 4.61}, "d_band_centre_of_the_bonded_atoms_when_clean_eV": -2.67, "largest_move_of_a_slab_atom_Å": 0.13, "wavenumbers_cm-1": "152i 53 62 79 106 122 129 139 174 199 223 297 407 448 456 472 723 758 884 900 983 1012 1062 1177 1267 1357 1399 1522 2931 2990 3023 3051 3107", "structure_Å": "C1 0.00 0.00 1.97; H2 0.87 -0.63 2.20; H3 0.22 1.04 2.24; C4 -1.23 -0.48 2.62; H5 -1.99 0.28 2.84; C6 -1.49 -1.78 2.95; H7 -2.24 -1.99 3.72; H8 -0.73 -2.55 2.80; Si9 -3.48 -2.52 1.69; Cl10 -4.65 -1.17 2.85; Cl11 -3.86 -4.31 2.75; Si(s) -0.03 0.04 0.02; Ni(s) -3.88 -2.17 -0.60; Si(s) -1.86 -3.31 0.04"}}, "run_times": ["a search for a fragment's poses with the learned potential PET-MAD (119 atoms): 1,316 s on 16 vCPUs (AMD EPYC).", "a search for a step's saddles with the learned potential PET-MAD (119 atoms): 1,363 s on 16 vCPUs (AMD EPYC).", "rev-vdW-DF2 search for a saddle and its ends in our DFT code, with the learned potential PET-MAD choosing the steps, 2 runs (119 atoms): 609 to 998 s each on 16 vCPUs (AMD EPYC).", "rev-vdW-DF2 relaxation of a slab in our DFT code (108 atoms): 33 s on 16 vCPUs (AMD EPYC).", "rev-vdW-DF2 single point on a slab in our DFT code, with a search for lower electronic states, 3 runs (108 to 119 atoms): 26 to 486 s each on 16 vCPUs (AMD EPYC).", "r²SCAN+rVV10 single point on a slab in our DFT code, with a search for lower electronic states, 2 runs (108 to 119 atoms): 128 to 331 s each on 16 vCPUs (AMD EPYC).", "optB88-vdW single point on a slab in our DFT code, with a search for lower electronic states, 2 runs (108 to 119 atoms): 47 to 62 s each on 16 vCPUs (AMD EPYC).", "RPBE single point on a slab in our DFT code, with a search for lower electronic states, 2 runs (108 to 119 atoms): 35 to 45 s each on 16 vCPUs (AMD EPYC).", "searches for saddles and their ends with a learned potential, and not DFT (119 atoms): 25 s on one shared H100.", "rev-vdW-DF2 force constants of an adsorbate by finite differences in our DFT code, 2 runs (119 atoms): 493 to 840 s each on 16 vCPUs (AMD EPYC)."]}